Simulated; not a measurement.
{"formula": "LaIrPO", "space_group": "P4/nmm", "property": "optical response and colour of a metal", "method": {"name": "r²SCAN", "program": "dft", "known_error": "In our tests on 21 metals, its reflectance near 633 nm missed the measured one by 4 percentage points in the median, but by 19 to 28 in copper, TiN and AuAl₂, and in an earlier test by 38 in VN."}, "notes": ["The spectrum is that of independent particles, without local fields or spin–orbit coupling. The free electrons' damping isn't calculated, but taken as 0.1 eV. The transitions between bands are smeared by 0.1 eV, and their lifetimes, which would smooth peaks and dips, are left out.", "A reflectance is a flat surface's at normal incidence, and the colour is that of its mirror reflection in daylight. They and ε are means over polarisations. The film is free-standing and has that mean ε, and the sunlight is AM1.5G. The sphere is far smaller than the wavelength, and a value for a range is a mean over photon energy. The dip is the lowest clear local minimum from 390 to 750 nm, and its place is only rough.", "r²SCAN misplaces the f levels of La, so the transitions from or to them are unreliable.", "The lowest plasmon is taken as the first energy at which ε₁ rises through zero with an ε₂ under 2, or under 5 if that zero is sharp. The strongest peak of energy loss can lie far higher."], "values": {"unscreened_plasma_energy_of_free_electrons_eV": 3.31, "least_unscreened_plasma_energy_over_polarisations_eV": 0.66, "polarisation_of_plasmon_and_onset": "across c", "lowest_plasmon_eV": 4.4, "interband_onset_eV": 0.47, "width_of_clear_window_above_plasmon_eV": 0.0, "reflectance_percent": {"450 nm": 38, "550 nm": 33, "633 nm": 29, "650 nm": 29}, "permittivity_at_633_nm": {"ε1": 7.9, "ε2": 4.8}, "dip_in_reflectance": {"wavelength_nm": 620, "reflectance_percent": 29}, "interband_ε2": {"0.5 eV": 1.1, "0.75 eV": 4.0, "1 eV": 3.9, "1.25 eV": 5.0, "1.5 eV": 6.2, "2 eV": 4.6, "3 eV": 7.6, "5 eV": 5.3}, "colour_CIELAB": {"L*": 64, "a*": -5, "b*": -6, "C*": 8}, "sunlight_absorbed_by_an_opaque_piece_percent": 64, "daylight_through_a_10_nm_film_percent": 48, "width_of_hyperbolic_range_eV": 0.53, "absorption_of_a_small_sphere_in_water_um2_per_um3": {"400 to 700 nm": 11, "700 to 1350 nm": 7.4}, "mean_interband_ε2_from_800_to_2500_nm": 4.3}, "structure": {"origin_choice": 2, "cell": {"a": 3.999, "c": 8.685}, "sites": [["La", "2c", 0.25, 0.25, 0.3554], ["Ir", "2a", 0.75, 0.25, 0], ["P", "2c", 0.25, 0.25, 0.8534], ["O", "2b", 0.75, 0.25, 0.5]], "relaxed_in": "r²SCAN", "starting_structure": "a calculated one from the Alexandria database"}, "ground_state": {"method": "r²SCAN", "program": "dft", "energy_above_hull_meV_per_atom": 0, "magnetic_order": "none"}, "notes_on_the_results": {"notes": ["The free electrons' plasma energy is 3.31 eV (4.0 across c and 0.7 along c). The plasmon is given for light polarised across c, where the crystal conducts best. That polarisation's ε₁ first rises through zero at 1.06 eV, but with an ε₂ of 7.2 that is too damped to count as a plasmon. The lowest zero that is sharp, or has little loss, is the plasmon at 4.40 eV. By axis, the lowest plasmons are: 4.40 eV (a zero at 1.06 eV is too damped) across c and none under 8 eV (a zero at 0.19 eV is too damped) along c.", "Up to 8 eV, the mean ε₂ of the transitions between bands has local peaks of 6.2 at 1.6 eV, 12 at 2.6 eV, 11 at 3.6 eV and 7.1 at 6.5 eV. For light polarised across c, the ε₂ of the transitions between bands first reaches 1 at 0.47 eV. It is over 1 at the plasmon, so no clear window, in which it would stay under 1, opens there.", "At 633 nm, depending on the polarisation, it reflects 28% across c and 31% along c, a contrast of 3 points.", "Between 0.5 and 5 eV, a small sphere of it in water absorbs with its most prominent peak at 4.34 eV, where its cross-section for each volume is 54 μm² per μm³ and ε is −1.0 + 5.4i for the polarisation that absorbs most. The sphere's plasmon needs ε₁ near −3.5 and a small ε₂.", "From 0.3 eV, the lowest energy that is looked at, to 0.83 eV the crystal is hyperbolic: ε₁ is negative for one polarisation and positive for another, and in both larger in size than ε₂. The loss matters least at 0.44 eV, where ε is −63 + 19i across c and 7.3 + 0.50i along c. Its upper end is set by the negative ε₁, and just beyond it ε is −8.1 + 8.4i across c."]}, "run_times": {"this_property": ["r²SCAN single point with independent-particle optics (8 atoms, 432 k-points, 76 empty bands): 14 min on 4 vCPUs (AMD EPYC)."]}}